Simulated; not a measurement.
{"formula": "Sr7Zr(BO3)6", "space_group": "R-3", "property": "vacancy", "of": {"defect": "Sr vacancy", "site": ["Sr", "18f", 0.0415, 0.4618, 0.3177], "charge": 0}, "method": {"name": "r²SCAN supercell, relaxed in a fixed cell", "program": "dft", "known_error": "In 25 pure metals the vacancy's energy was 0.3 eV from the measured one on average and up to 1.1 eV off, and five vacancies other than O's in compounds with a gap were 0.2 to 1.1 eV too low; no alloy or metallic compound was checked, and of magnetic compounds only two oxides, whose O vacancies were 0.3 and 0.9 eV too high."}, "notes": ["It is in a supercell of 128 atoms that repeats every 12.5 Å.", "In the compound the chemical potential of Sr is at most its element's, and wherever it is lower, the vacancy costs less by as much.", "Only the neutral defect was calculated, though in a crystal with a gap a charged one may cost less.", "An element's sites are numbered in the order in which the structure lists them.", "The remaining notes are on the crystal's structure and ground state.", "The gap in r²SCAN is typically 20 to 30% too narrow, by our tests."], "caution": "Some of these results are doubtful; see the notes after them.", "values": {"formation_energy_with_its_atom_put_in_its_element_eV": 10.03, "the_same_with_no_atom_moved_eV": 10.87, "element_as": "fcc Sr (space group Fm-3m, ferromagnetic in r²SCAN, unlike the real metal; the moments lower that metal by about 8 meV per Sr atom)", "change_of_net_moment_muB": 2.0}, "structure": {"cell": {"a": 12.511, "c": 9.448}, "sites": [["Sr", "3a", 0, 0, 0], ["Sr", "18f", 0.0415, 0.4618, 0.3177], ["Zr", "3b", 0, 0, 0.5], ["B", "18f", 0.055, 0.1997, 0.2426], ["O", "18f", 0.0093, 0.7441, 0.7973], ["O", "18f", 0.0423, 0.1575, 0.3837], ["O", "18f", 0.0501, 0.8678, 0.1564]], "relaxed_in": "r²SCAN", "starting_structure": "a calculated one from the Materials Cloud three-dimensional crystals database, as copied in the data set Massive Atomic Diversity"}, "ground_state": {"method": "r²SCAN", "program": "dft", "energy_above_hull_meV_per_atom": 0, "magnetic_order": "none"}, "notes_on_the_results": {"notes": ["Of the sites that DFT relaxed, the cheapest is Sr2.", "Relaxing moves the nearest atoms: 8 O by 0.08 to 0.43 Å outwards. The distances that shorten by 0.4 Å or more, to under 3.6 Å, are 1 O–Sr from 3.29 to 2.76 Å and 1 O–Sr from 3.78 to 3.33 Å.", "The crystal's gap in r²SCAN is 4.68 eV, and the vacancy leaves 2.0 empty states about 0.1 eV above the valence band. Its filled levels lie up to about 0.1 eV above the valence band.", "Many real oxides, nitrides and halides trap a hole on one or two anions beside a cation's vacancy, and a functional without exact exchange tends to spread it. So such a vacancy's empty levels may lie much deeper in the gap, and nothing here shows that it is a shallow acceptor.", "A learned potential (PET-OMat) gave DFT its first guesses, and found no other low minimum by pushing the atoms around this vacancy. From the undistorted crystal, DFT reached the same energy. Six further starting structures for DFT had a new bond between two of the vacancy's anions. Those gave no clearly lower form. Also relaxed: Sr1 from a starting structure with bonded anions, 0.41 eV higher (its largest move is O's 2.39 Å and its shortest new contact is O–O at 1.46 Å); Sr1 from its first guess, 0.48 eV higher (its largest move is O's 0.30 Å); Sr1 from a starting structure with bonded anions, 1.26 eV higher (its largest move is O's 1.57 Å and its shortest new contact is O–O at 1.49 Å)."]}, "run_times": {"this_property": ["The learned potential PET-OMat, relaxations of a supercell with a vacancy (127 atoms, 2 defect positions): 5.8 min on 16 vCPUs (AMD EPYC).", "r²SCAN relaxation in a fixed cell, 17 runs (4 k-points): from 26 s (127 atoms, 6 steps) to 5.4 min (127 atoms, spin-polarised, 9 steps) on 16 vCPUs, summing to 40 min.", "r²SCAN single point, 36 runs: from 7 s (32 atoms, 4×4×4 k-mesh) to 6.9 min (127 atoms, 16 k-points, spin-polarised) on 16 vCPUs, summing to 57 min.", "r²SCAN single point (32 atoms, 16 k-points): 12 s on 4 vCPUs (Intel Xeon).", "Together these used 27 vCPU-hours.", "Its runs, timed or not, include those on the perfect crystal, but not any shared ones behind its element's energy."]}}